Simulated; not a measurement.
{"formula": "BiBr", "space_group": "C2/m", "property": "electronic permittivity and Born charges", "method": {"name": "HSE06 perturbation theory, with the ions held, on the structure from r²SCAN+rVV10", "program": "dft", "known_error": "In our tests of HSE06 on 19 crystals without moments, the electronic permittivity was typically 2% from the measured one, and at worst 35% too low."}, "notes": ["Those differ slightly, which adds to the error of any difference between the runs, and can by itself fail a check.", "The structure's stability wasn't tested in HSE06.", "The remaining notes are on the crystal's structure and ground state.", "Without spin–orbit coupling, the gap in r²SCAN+rVV10 of a compound of Pb, Bi or Po can be far wider than the real one, as it is in PbTe and Bi₂Te₃.", "With spin–orbit coupling a gap in r²SCAN+rVV10 is usually too narrow, so it needn't be nearer the real one than the gap without."], "caution": "Some of these results are doubtful; see the notes after them.", "values": {"electronic_permittivity": null, "refractive_index": null, "principal_refractive_indices": null, "birefringence": null, "reflectance_below_the_gap": null, "electronic_polarisability_Å3_per_formula_unit": null, "electronic_permittivity_tensor": null, "born_charges_e": null}, "structure": {"cell": {"a": 13.512, "b": 4.234, "c": 20.27, "beta": 107.04}, "sites": [["Bi", "4i", 0.0757, 0, 0.3469], ["Bi", "4i", 0.17, 0, 0.9972], ["Bi", "4i", 0.1725, 0, 0.5031], ["Bi", "4i", 0.2074, 0, 0.1528], ["Br", "4i", 0.1364, 0, 0.8145], ["Br", "4i", 0.2972, 0, 0.6858], ["Br", "4i", 0.4443, 0, 0.3736], ["Br", "4i", 0.4486, 0, 0.8817]], "relaxed_in": "r²SCAN+rVV10", "starting_structure": "a measured one from the Crystallography Open Database"}, "ground_state": {"method": "r²SCAN+rVV10", "program": "dft", "energy_above_hull_meV_per_atom": 13, "magnetic_order": "none"}, "notes_on_the_results": {"notes": ["The numbers that follow are only as calculated, and are too unsure to count as results. The response to a field didn't converge with the k-points of our usual mesh, and no finer one was run.", "Electronic permittivity ε∞, with the ions held: 8.67 along b, and from 6.19 to 6.56 in the plane of a and c, with a mean of 7.14. Well below the gap and above the vibrations, the mean gives a refractive index of 2.672, and the birefringence is 0.457.", "Born charges in e, as means over directions, with their range over an element's sites: Bi +0.40 to +3.29, Br −1.87 to −1.81.", "Where the gap without exact exchange is narrow or closed, as it is here, HSE06's electronic permittivity can be far off.", "Spin–orbit coupling closes the gap in r²SCAN+rVV10, so these values, which leave it out, may be far off."]}, "run_times": {"this_property": ["HSE06 single point (16 atoms, 15 k-points): 38 s on 16 vCPUs (Intel Xeon).", "HSE06 DFPT permittivity and Born charges with their ground state (16 atoms, 15 k-points): 19 min on 32 vCPUs (Intel Xeon).", "r²SCAN DFPT permittivity and Born charges with their ground state (16 atoms, 15 k-points): 2.0 min on 16 vCPUs (Intel Xeon).", "r²SCAN DFPT permittivity and Born charges with their ground state (16 atoms, 90 k-points, 375-point k-mesh for the density and further k-points of its own for the field's response): 12 min on 16 vCPUs (AMD EPYC).", "Together these used 14 vCPU-hours."]}}